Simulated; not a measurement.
{"formula": "Y8CoAl3", "space_group": "P6_3mc", "property": "band gap and magnetic moments under pressure", "method": {"name": "r²SCAN, from cells of slightly less and more volume with the shape and atoms relaxed, at 0 K", "program": "dft", "known_error": "In our tests of r²SCAN on nine mostly stiff crystals without moments, the gap's dE/d ln V was on average 1.0 eV from the measured one and its dE/dP 7 meV per GPa, though a soft crystal's error per GPa can be many times that, and those tests say nothing of a magnet's slopes."}, "notes": ["The remaining notes are on the crystal's structure and ground state.", "r²SCAN can choose the wrong magnetic order, or give one to a crystal that really has none."], "caution": "Some of these results are doubtful; see the notes after them.", "values": {"gap_slope_with_pressure_meV_per_GPa": -17.3, "gap_slope_with_log_volume_eV": 0.93, "least_direct_gap_slope_with_log_volume_eV": 0.93, "log_moment_slope_with_log_volume": 2.75, "hydrostatic_bulk_modulus_GPa": 53.7}, "structure": {"cell": {"a": 10.243, "c": 6.896}, "sites": [["Y", "2a", 0, 0, 0], ["Y", "2b", "1/3", "2/3", 0.1039], ["Y", "6c", 0.1743, 0.8257, 0.7758], ["Y", "6c", 0.4668, 0.5332, 0.4853], ["Co", "2b", "1/3", "2/3", 0.7093], ["Al", "6c", 0.1635, 0.8365, 0.2425]], "relaxed_in": "r²SCAN", "starting_structure": "a guess, made by putting other elements into another crystal's structure, and relaxing or resizing it with learned potentials"}, "ground_state": {"method": "r²SCAN", "program": "dft", "energy_above_hull_meV_per_atom": 0, "band_gap_eV": 0.09, "magnetic_order": "antiferromagnetic"}, "notes_on_the_results": {"notes": ["With 1% less and more volume (steps of 0.01 in ln V), and the shape and atoms relaxed, in the same magnetic order, the pressure changes by +0.55 and −0.53 GPa, which is a bulk modulus of 53.7 GPa. Each 1% of volume changes a by 0.26% and c by 0.48%.", "The r²SCAN gap changes by −10 meV when squeezed and by +8 meV when stretched, so dE/d ln V is 0.93 eV and dE/dP is −17.3 meV per GPa.", "The gap stays direct, so the least direct gap has nearly the same slope.", "The integral of the spin density's size, which is 0.21 μB per atom, changes by −2.81% when squeezed and by +2.69% when stretched, so d ln m/d ln V is 2.75.", "A slope of under 1 eV in the volume is within the method's error, so even its sign is unsure.", "The remaining notes are on the crystal's structure and ground state.", "Calculated moments can open a gap as narrow as this crystal's in one that is really a metal, as r²SCAN's do in TaSe₂, though a real gap may also be wider."]}, "run_times": {"this_property": ["r²SCAN relaxation in a fixed cell, 5 runs (48 atoms, 100 k-points, spin-polarised): from 2.3 min to 8.8 min (both of those: 3 steps) on 16 vCPUs, summing to 30 min.", "r²SCAN single point with band energies, 3 runs (48 atoms, 100 k-points, bands at 46 k-points, spin-polarised): 2.4 to 3.3 min each on 16 vCPUs (AMD EPYC), summing to 8.6 min.", "Together these used 10 vCPU-hours."]}}